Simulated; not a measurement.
{"formula": "CdPdF6", "space_group": "R-3", "property": "point defect", "of": {"defect": "interstitial F"}, "method": {"name": "HSE06 supercell at one k-point, with the atoms held where r²SCAN left them after a search in PBEsol, and corrected for its size", "program": "VASP 6.6.1, with our DFT code for the band gap and the permittivities, and pydefect 0.10.1 for the correction"}, "notes": ["Charges from +1 to −1 were calculated, in a supercell of 64 atoms whose images lie 10.2 Å apart. There, at one mean-value k-point, away from Γ, VASP relaxed eleven defect structures with PBEsol, and then, with r²SCAN, the best at each charge that the defect held. A relaxation stops, often at its first step in the second functional, once it is predicted to gain under 4 meV more in the first or 8 meV in the second, and that gain is counted. One that runs out of steps may have up to 50 meV left. The size correction (after Kumagai and Oba) uses a static permittivity of 5.4 to 6.2 by axis.", "Each charge's spin was chosen at a k-point that splits degenerate levels, and in PBEsol unless another came close there, so a higher one may be the true one. Only its likeliest places were calculated, so a lower one may have been missed. Only the nearest neighbours are listed, so longer bonds may be left out.", "In such a compound of Pd, HSE06's gap may be too wide as well as too narrow, and the levels' depths err with it.", "The remaining notes are on the crystal's structure and ground state.", "In our tests on compounds of Rh, Ir, Pd, Pt or Au with oxygen or a halogen, the gap in r²SCAN was typically 30 to 50% narrower than HSE06's, which may itself be too wide."], "values": {"host_band_gap_eV": 4.08, "stable_charges": [0, -1], "transition_levels": [{"charges": "0/-1", "above_valence_band_eV": 2.43, "below_conduction_band_eV": 1.65}]}, "structure": {"cell": {"a": 5.085, "c": 14.476}, "sites": [["Cd", "3a", 0, 0, 0], ["Pd", "3b", 0, 0, 0.5], ["F", "18f", 0.0217, 0.3673, 0.0892]], "relaxed_in": "r²SCAN", "starting_structure": "a calculated one from the Materials Project"}, "ground_state": {"method": "r²SCAN", "program": "our DFT code", "energy_above_hull_meV_per_atom": 0, "magnetic_order": "none"}, "notes_on_the_results": {"notes": ["VASP then ran HSE06 on three of the defect's structures and on the perfect cell, with the atoms held. Those are the states that were stable in r²SCAN or might become so, and the hybrid hasn't tested any other charge. The valence-band top is the perfect cell's highest level, moved by r²SCAN's step from its k-point to the true top, and the gap of 4.1 eV is HSE06's by our DFT code.", "As the Fermi level rises through the gap, the defect's charge goes from 0 to −1. (0/−1) lies 2.43 eV above the valence-band top and 1.65 eV below the conduction-band bottom. No positive state was found to be stable in the gap.", "Counting from the valence-band top, the study from r²SCAN's energies, in the same gap, has (+1/0) at 0.58 eV; (0/−1) at 2.44 eV.", "At a charge of −1, it has 2 Cd at 2.23 Å and 5 F at 2.45 to 2.68 Å, and 2 F atoms have moved 1.0 Å away from it. At a charge of 0, with one unpaired electron and 65% of the atoms' spin on one F, it has 2 F at 2.04 Å and 2 Cd at 2.39 Å."], "on_the_method": {"known_error": "This sort of defect wasn't checked systematically, but donors' levels deeper than 0.1 eV were 0.3 eV from measured ones on average, and anion vacancies' 0.5 eV."}}, "run_times": {"this_property": ["Our DFT code, r²SCAN single point (8 atoms, 98 k-points): 5 s on 4 vCPUs (Intel Xeon).", "Our DFT code, HSE06 single point with band energies (8 atoms, 98 k-points, bands at 1 k-point): 40 s on 16 vCPUs (Intel Xeon).", "Our DFT code, r²SCAN single point with band energies (8 atoms, 196 k-points, bands at 4 k-points): 10 s on 4 vCPUs (Intel Xeon).", "Our DFT code, r²SCAN DFPT Γ-point phonons, permittivity and Born charges with their ground state (8 atoms, 162 k-points, further k-points of its own for the field's response): 20 s on 16 vCPUs (Intel Xeon).", "pydefect, finite-size charge corrections, 14 runs: 1 to 4 s each on 4 vCPUs, summing to 33 s.", "Its runs, timed or not, include those on the perfect crystal, and the semilocal search for the defect's structures."]}}